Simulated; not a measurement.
{"formula": "LaAu10Al2", "space_group": "Fmmm", "property": "plasma frequency and Fermi velocity", "method": {"name": "r²SCAN", "program": "The DFT code and BoltzTraP2 26.3.1", "known_error": "In our tests on 28 metals, its plasma frequencies missed the measured ones by 13% in the median and were mostly too high, most of all in the magnets Fe and FeSn, at 1.7 and 2.6 times the measured."}, "notes": ["BoltzTraP2 interpolated the bands from 1057 irreducible k-points. The sums over the Fermi surface are at 300 K, without spin–orbit coupling. The plasma frequency is Drude's, unscreened. All electrons are taken to have one mean free path λ, which isn't calculated. Correlations that make electrons heavier are left out."], "structure": {"cell": {"a": 5.545, "b": 12.485, "c": 14.22}, "sites": [["La", "4a", 0, 0, 0], ["Au", "8e", 0.25, 0.25, 0], ["Au", "16m", 0, 0.1117, 0.378], ["Au", "16m", 0, 0.158, 0.1698], ["Al", "8d", 0.25, 0, 0.25]], "relaxed_in": "r²SCAN", "starting_structure": "a calculated one from the Alexandria database"}, "values": {"plasma_frequency_eV": 4.52, "rms_fermi_velocity_1e5_m_per_s": 6.41, "resistivity_times_mean_free_path_1e-16_ohm_m2": 16.9, "lowest_plasma_frequency_eV": 3.85, "highest_plasma_frequency_eV": 4.84, "resistivity_times_mean_free_path_along_best_axis_1e-16_ohm_m2": 15.3, "resistivity_times_mean_free_path_along_worst_axis_1e-16_ohm_m2": 21.0}, "ground_state": {"method": "r²SCAN", "program": "dft", "energy_above_hull_meV_per_atom": 15, "magnetic_order": "none"}, "notes_on_the_results": {"notes": ["The plasma frequency is 4.84 eV along a, 4.79 along b and 3.85 along c, with a root mean square of 4.52. On their own k-mesh, these sums have 0.36 states per eV and atom at the Fermi level.", "The resistivity times λ is 15.3 × 10⁻¹⁶ Ω m² along b, 15.5 along a and 21.0 along c, with a harmonic mean of 16.9."]}, "run_times": {"this_property": ["r²SCAN single point with band energies, 8 runs (13 atoms, 240 k-points): from 13 s (bands at 69 k-points) to 42 s (bands at 320 k-points) on 16 vCPUs (AMD EPYC), summing to 3.9 min.", "BoltzTraP2, band interpolation and Boltzmann transport, 4 runs (13 atoms): from 5 s (5 bands, 69 irreducible k-points) to 10 s (6 bands, 1,057 irreducible k-points) on 4 vCPUs (Intel Xeon), summing to 29 s.", "Together these used 64 vCPU-minutes."]}}